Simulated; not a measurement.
{"formula": "MgCdZn2O4", "space_group": "I-42m", "property": "piezoelectric response", "method": {"name": "r²SCAN, from the Berry phases and stresses of strained cells, the Born charges and the vibrations at Γ, at 0 K", "program": "dft", "known_error": "In our tests of r²SCAN on three crystals like wurtzite, d₃₃ was 2 to 20% from the measured one, and a soft crystal's coefficients, or those whose electrons' and atoms' parts largely cancel, can be much further off."}, "notes": ["The coefficients are the independent ones of one domain, in Voigt's notation, with x along a and y in the plane of a and b. e is for a held strain, and d for a free crystal. Both change sign in the inverted crystal.", "The remaining notes are on the crystal's structure and ground state.", "The gap of an oxide of Zn, Cd, In or tetravalent Sn in r²SCAN is often half the real one."], "values": {"largest_longitudinal_e_C_per_m2": 0.99, "largest_longitudinal_d_pC_per_N": 8.7, "largest_shear_d_pC_per_N": 15.6, "size_of_hydrostatic_d_pC_per_N": 0.0, "largest_longitudinal_g_mV_m_per_N": 98.2, "largest_thickness_coupling_k2_percent": 5.9, "largest_shear_thickness_coupling_k2_percent": 15.4, "largest_clamped_film_e31f_C_per_m2": 0.95, "largest_harvesting_figure_GPa": 11.3, "e_C_per_m2": {"e14": 0.87, "e36": 0.83}, "d_pC_per_N": {"d14": 15.6, "d36": 14.1}, "elastic_constants_GPa": {"C11": 160, "C12": 123, "C13": 120, "C33": 144, "C44": 55.9, "C66": 59.0}}, "structure": {"cell": {"a": 4.715, "c": 9.195}, "sites": [["Mg", "2a", 0, 0, 0], ["Cd", "2b", 0, 0, 0.5], ["Zn", "4d", 0, 0.5, 0.25], ["O", "8i", 0.2293, 0.2293, 0.1334]], "relaxed_in": "r²SCAN", "starting_structure": "a calculated one from the Alexandria database"}, "ground_state": {"method": "r²SCAN", "program": "dft", "energy_above_hull_meV_per_atom": 72, "magnetic_order": "none"}, "notes_on_the_results": {"notes": ["The longitudinal e is largest in size along (x, y, z) = (0.58, 0.58, 0.58), at +0.99 C/m². Of that, −0.66 comes from the electrons with the atoms held, and +1.65 from the atoms' shifts.", "A plate's most nearly longitudinal thickness vibration has a coupling k² of up to 5.9%, with the plate's normal along (x, y, z) = (0.57, 0.57, 0.58). Along it, the static permittivity with the cell held is 8.6, and the stiffness against stretching is 208 GPa. A shear thickness vibration's k² is up to 15.4%, with the normal along the lattice's [110]. Its motion is along (x, y, z) = (0.00, 0.00, 1.00), with an e of 0.87 C/m² in size and a stiffness at zero field of 55.9 GPa. The static permittivity along that normal is 8.4.", "In a film that its substrate holds in the plane, the transverse coefficient e₃₁,f, which is the charge on its faces for a stretch in the plane, is up to 0.95 C/m² in size, with the film's normal along (x, y, z) = (0.59, 0.59, 0.56). With that normal, e₃₁,f is −0.95 C/m² for a stretch along (x, y, z) = (0.71, −0.71, 0.00), against −0.92 for one across that. Of the −0.95, +0.65 comes from the electrons with the atoms held, and −1.60 from the atoms' shifts. The harvesting figure e₃₁,f²/ε is up to 11.3 GPa, with the normal along (x, y, z) = (0.59, 0.59, 0.56), where the film's relative permittivity is 9.1.", "In size, the largest longitudinal d is 8.7 pC/N, along (x, y, z) = (0.58, 0.58, 0.58). The largest voltage coefficient g of a plate with electrodes on its faces, which is d over the free crystal's permittivity, both along its normal, is 98.2 mV m/N, along (x, y, z) = (0.58, 0.58, 0.57). The largest shear coefficient of any cut is 15.6 pC/N in size, with the field along a, and the shear in the plane normal to the field. The crystal isn't polar, so an equal pressure on all sides gives no polarisation."]}, "run_times": {"this_property": ["r²SCAN DFPT Γ-point phonons, permittivity and Born charges with their ground state (8 atoms, 245 k-points, further k-points of its own for the field's response): 40 s on 16 vCPUs (AMD EPYC).", "r²SCAN single point with Berry-phase polarisation, 5 runs (8 atoms, 7×7×7 k-mesh): 10 to 22 s each on 4 vCPUs (AMD EPYC), summing to 83 s.", "Together these used 16 vCPU-minutes."]}}